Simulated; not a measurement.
{"formula": "Na3Nd2SbSe6", "space_group": "C2/m", "property": "orbital make-up of the electronic states", "method": {"name": "r²SCAN+rVV10, with Löwdin's projections of the states", "program": "our DFT code", "known_error": "In our tests on 61 crystals, our DFT code and VASP agreed within 0.05 eV on a centre and 1 point on a share nine times in ten, but another choice of orbitals often changes a share by 10 to 60% of itself, and typically moves a centre by 0.1 eV, or by 0.3 for an early metal's d and 0.7 for a metal's p."}, "notes": ["Our DFT code projects the states on free atoms' orbitals, made orthogonal by Löwdin's method, and our own script averages over energy, so counts and shares are approximate.", "A shell's centre is the mean energy of the middle 80% of its filled states, over all its element's atoms, and its marks are the means around their 10% and 90% points. Its count includes its share of the bonds, so a formally empty shell has one too.", "Energies are from the valence-band top, and states are counted down to −17 eV. A shell may have gaps between its marks, so its centre is a mean and needn't be a level. Weight in a distant band can pull a mark far out, and the centre too.", "The shares of the highest filled and the lowest empty state are means over any states that are degenerate with them. Those within 0.3 eV can differ, since a flatter band nearby can outweigh that state.", "The rest of the states lies in shells that aren't named, such as most elements' outer s, or in no orbital, as between the atoms. Most metals' empty p shells aren't projected on, so their neighbours' counts and shares take in part of that weight.", "The d shell of Nd is wide enough to take in part of the neighbours' states, so its weight in the filled states can be too high.", "These states are calculated without spin–orbit coupling, which would split Sb 5p and Se 4p.", "The remaining notes are on the crystal's structure and ground state.", "Nd is calculated as trivalent, with its 4f electrons held in the core, so their moment and levels are left out. Its PAW file is pslibrary's, regenerated with an added f projector that was set by agreement with VASP.", "The gap in r²SCAN+rVV10 is usually too narrow, but the 4f levels that are left out, above all Pr's and Tb's, can really lie inside a wide gap, and make the real one narrower still.", "The ground state's values with spin–orbit coupling are our DFT code's without it, plus the changes that VASP finds in r²SCAN, since our DFT code can't add it with our PAW files that hold 4f electrons in the core."], "structure": {"cell": {"a": 7.29, "b": 12.629, "c": 7.292, "beta": 109.44}, "sites": [["Na", "2a", 0, 0, 0], ["Na", "4g", 0, 0.3358, 0], ["Nd", "4h", 0, 0.1669, 0.5], ["Sb", "2d", 0, 0.5, 0.5], ["Se", "4i", 0.2528, 0, 0.7369], ["Se", "8j", 0.2426, 0.337, 0.7391]], "relaxed_in": "r²SCAN+rVV10", "starting_structure": "a calculated one from the Alexandria database"}, "values": {"filled_shells": {"Nd 5d": {"electrons_per_atom": 1.8, "centre_eV": null, "lower_mark_eV": null, "upper_mark_eV": -1.0}, "Sb 5s": {"electrons_per_atom": 1.9, "centre_eV": -7.77, "lower_mark_eV": -12.2, "upper_mark_eV": -0.3}, "Sb 5p": {"electrons_per_atom": 2.3, "centre_eV": null, "lower_mark_eV": null, "upper_mark_eV": -2.4}, "Se 4p": {"electrons_per_atom": 4.8, "centre_eV": -1.84, "lower_mark_eV": -3.5, "upper_mark_eV": -0.7}}, "shares_within_0.3_eV_of_the_valence_band_top_percent": {"Se 4p": 71, "Sb 5s": 16, "Nd 5d": 10, "the rest": 2}, "shares_within_0.3_eV_of_the_conduction_band_bottom_percent": {"Nd 5d": 67, "Sb 5p": 11, "Se 4p": 10, "the rest": 12}, "shares_of_the_highest_filled_state_percent": {"Se 4p": 71, "Sb 5s": 17, "Nd 5d": 10, "the rest": 2}, "shares_of_the_lowest_empty_state_percent": {"Nd 5d": 76, "Se 4p": 11, "the rest": 13}}, "ground_state": {"method": "r²SCAN+rVV10", "program": "our DFT code", "energy_above_hull_meV_per_atom": 9, "magnetic_order_without_4f_moments": "none"}, "notes_on_the_results": {"notes": ["Part of Nd 5d lies far down, among the s bands, which pull its lower mark down to −10.5 eV, and can pull its centre too, which comes out at −2.83 eV, so neither is given as a value.", "Part of Sb 5p lies far down, among the s bands, which pull its lower mark down to −10.1 eV, and can pull its centre too, which comes out at −3.97 eV, so neither is given as a value."]}, "run_times": {"this_property": ["Our DFT code, r²SCAN+rVV10 single point with density of states (12 atoms, 4×4×4 k-mesh, 648-point k-mesh for the density of states): 48 s on 16 vCPUs (Intel Xeon)."]}}